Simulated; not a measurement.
{"formula": "BaLa4Au5", "space_group": "P4/mmm", "property": "orbital make-up of the electronic states", "method": {"name": "r²SCAN, with Löwdin's projections of the states", "program": "our DFT code", "known_error": "In our tests on 61 crystals, our DFT code and VASP agreed within 0.05 eV on a centre and 1 point on a share nine times in ten, but another choice of orbitals often changes a share by 10 to 60% of itself, and typically moves a centre by 0.1 eV, or by 0.3 for an early metal's d and 0.7 for a metal's p."}, "notes": ["Our DFT code projects the states on free atoms' orbitals, made orthogonal by Löwdin's method, and our own script averages over energy, so counts and shares are approximate.", "A shell's centre is the mean energy of the middle 80% of its filled states, over all its element's atoms, and its marks are the means around their 10% and 90% points. Its count includes its share of the bonds, so a formally empty shell has one too.", "Energies are from the Fermi level, and states are counted down to −12 eV, or −17 for Ba 5p and La 5d. A shell may have gaps between its marks, so its centre is a mean and needn't be a level. Weight in a distant band can pull a mark far out, and the centre too.", "Densities of states are of both spins, and are converged to about 5%, except beside narrow peaks and in dips. Those at the Fermi level are averaged over about 0.1 eV, so beside a steep edge they take in its tail.", "The rest of the states lies in shells that aren't named, such as most elements' outer s, or in no orbital, as between the atoms. Most metals' empty p shells aren't projected on, so their neighbours' counts and shares take in part of that weight.", "The empty d shell of Ba is projected on for the shares, and not for the counts.", "The d shells of Ba and La are wide enough to take in part of the neighbours' states, so their weight in the filled states and at the Fermi level can be too high.", "The f shell of La is empty in the free atom, so its count is mixed in from other states, and its weight in the filled states and at the Fermi level depends much on the projection.", "These states are calculated without spin–orbit coupling, which would split Au 5d and Ba 5p."], "structure": {"cell": {"a": 3.813, "c": 19.122}, "sites": [["Ba", "1a", 0, 0, 0], ["La", "2g", 0, 0, 0.2061], ["La", "2g", 0, 0, 0.4022], ["Au", "1d", 0.5, 0.5, 0.5], ["Au", "2h", 0.5, 0.5, 0.1193], ["Au", "2h", 0.5, 0.5, 0.3039]], "relaxed_in": "r²SCAN", "starting_structure": "a calculated one from the Alexandria database"}, "values": {"filled_shells": {"Ba 5p": {"electrons_per_atom": 6.0, "centre_eV": -14.31, "lower_mark_eV": -14.8, "upper_mark_eV": -13.9}, "La 5d": {"electrons_per_atom": 2.2, "centre_eV": -2.44, "lower_mark_eV": -5.3, "upper_mark_eV": -0.2}, "La 4f": {"electrons_per_atom": 0.2, "centre_eV": -2.15, "lower_mark_eV": -5.0, "upper_mark_eV": -0.1}, "Au 5d": {"electrons_per_atom": 9.6, "centre_eV": -4.81, "lower_mark_eV": -5.3, "upper_mark_eV": -4.1}}, "states_at_the_fermi_level_per_eV_per_atom": 0.75, "mean_states_per_eV_per_atom_in_ranges_from_the_fermi_level": {"−1.5 to 0 eV": 0.56, "−0.3 to 0 eV": 0.77, "0 to 0.3 eV": 0.85, "0 to 1.5 eV": 1.25}, "shares_at_the_fermi_level_percent": {"La 5d": 49, "Ba 5d": 11, "La 4f": 7, "Au 5d": 6, "the rest": 27}, "states_at_the_fermi_level_per_eV_per_atom_of_its_element": {"Ba 5d": 0.83, "La 5d": 0.93, "La 4f": 0.14, "Au 5d": 0.089}}, "ground_state": {"method": "r²SCAN", "program": "our DFT code", "energy_above_hull_meV_per_atom": 56, "magnetic_order": "none"}, "notes_on_the_results": {"notes": ["Within 1.5 eV of the Fermi level the density of states, per eV and atom and averaged over about 0.1 eV, is highest (3.07) at the upper end of that range. Within 1.5 eV of the Fermi level it is lowest (0.20) at the lower end of that range."]}, "run_times": {"this_property": ["Our DFT code, r²SCAN single point with density of states, 2 runs (10 atoms, 243 k-points, 1,156-point k-mesh for the density of states): 22 to 26 s each on 16 vCPUs (AMD EPYC).", "Of these, the runs added for the analysis of the shells (methods run: r²SCAN) used 6.9 vCPU-minutes.", "Of these, the runs added for the analysis of the Fermi level (methods run: r²SCAN) used 5.9 vCPU-minutes.", "A calculation may also rest on runs that weren't added for it."]}}